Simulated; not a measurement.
{"formula": "K2TcBr5Cl", "space_group": "I4mm", "property": "relaxed structure and formation energy", "method": {"name": "r²SCAN+rVV10", "program": "dft"}, "notes": ["A learned potential took the relaxation's first steps, and DFT finished it. No distortion of lower symmetry was looked for, except any that an order of spins or orbitals brings, so the crystal may be unstable against one.", "The hull is built from a list of measured and predicted phases of these elements, in the same method. Most of those were relaxed by a learned potential and then loosely by DFT, which in a few left the potential's cell as it was.", "In our tests the cohesive energies of 22 transition metals missed by 0.4 eV per atom on average, and a compound carries its elements' errors in proportion.", "The density takes Tc's mass number as 98.", "A label such as Br1 counts that element's sites, in the structure's order.", "The formation energy is relative to bcc K, hcp Tc, solid Br₂ and Cl₂ molecules.", "Our list of phases has no other structure of this formula, so none was compared.", "Technetium has no stable isotope, so this crystal is radioactive.", "Its gap is called direct or indirect in the zone of the magnetic cell, which is twice as large as the crystal's primitive cell and folds its bands.", "Without a U, the gap in r²SCAN+rVV10 of a compound with moments on an open d shell can be several times too narrow.", "r²SCAN+rVV10 can choose the wrong magnetic order, or give one to a crystal that really has none."], "structure": {"cell": {"a": 7.259, "c": 10.075}, "sites": [["K", "4b", 0, 0.5, 0], ["Tc", "2a", 0, 0, 0.2481], ["Br", "2a", 0, 0, 0.4963], ["Br", "8c", 0.245, 0.245, 0.2499], ["Cl", "2a", 0, 0, 0.0136]], "relaxed_in": "r²SCAN+rVV10", "before_relaxation": {"source": "a calculated one from the Alexandria database", "space_group": "I4mm", "cell": {"a": 7.486, "c": 10.397}, "sites": [["K", "4b", 0, 0.5, 0], ["Tc", "2a", 0, 0, 0.2491], ["Br", "2a", 0, 0, 0.4921], ["Br", "8c", 0.2397, 0.2397, 0.2502], ["Cl", "2a", 0, 0, 0.0208]]}}, "values": {"formation_energy_eV_per_atom": -1.337, "energy_above_hull_meV_per_atom": 8, "cohesive_energy_eV_per_atom": 3.25, "band_gap_eV": 1.76, "gap_is_direct": false, "least_direct_gap_eV": 1.8, "density_g_per_cm3": 3.82, "volume_Å3_per_atom": 29.49, "magnetic_order": "antiferromagnetic", "kind_of_order_is_decided_in_this_method": true, "net_moment_μB_per_formula_unit": 0.0, "dimensions_of_bonding": 3, "is_polar": true, "nearest_neighbours_Å": {"Tc–Cl": 2.36, "Tc–Br": 2.5, "K–Br": 3.6}, "neighbours": {"K": "10 Br (8 at 3.60 and 2 at 3.63 Å) and 2 Cl at 3.63 Å [KBr₁₀Cl₂ cuboctahedron]", "Tc": "1 Cl at 2.36 Å and 5 Br (1 at 2.50 and 4 at 2.51 Å) [TcClBr₅ octahedron]", "Br1": "1 Tc at 2.50 Å and 4 K at 3.63 Å", "Br2": "1 Tc at 2.51 Å and 4 K at 3.60 Å", "Cl": "1 Tc at 2.36 Å and 4 K at 3.63 Å"}, "lowest_mixture_of_other_formulas": [{"formula": "K2TcBr6", "space_group": "P2_1/c", "share_of_atoms": 0.833, "formation_energy_eV_per_atom": -1.272, "structure_is_by_analogy": true}, {"formula": "K2TcCl6", "space_group": "Fm-3m", "share_of_atoms": 0.167, "formation_energy_eV_per_atom": -1.712, "structure_is_from": "the Materials Project"}], "energy_above_that_mixture_meV_per_atom": 8}, "notes_on_the_results": {"on_the_method": {"known_error": "On compounds with a large volume per atom in our tests, it missed measured formation enthalpies by 0.06 eV per atom and volumes by 1.7% on average. Its competing phases and elements may have used any of our builds. Put on one zero, their energies agreed within 0.13 meV per atom in nine of ten, but about one magnetic run in fifty ended in another state."}}, "run_times": {"relaxation_and_ground_state": ["The learned potential PET-MAD, first guess at the structure, which DFT may not use (9 atoms): 12 s on 4 vCPUs (AMD EPYC).", "r²SCAN+rVV10 single point, 6 runs: from 11 s (9 atoms, 75 k-points, light settings) to 35 s (9 atoms, 144 k-points, spin-polarised) on 4 vCPUs (Intel Xeon), summing to 2.1 min.", "r²SCAN+rVV10 single point, 4 runs (18 atoms, spin-polarised): from 10 s (32 k-points, light settings) to 21 s (72 k-points) on 16 vCPUs (Intel Xeon), summing to 60 s.", "r²SCAN+rVV10 relaxation (9 atoms, 75 k-points, spin-polarised, 6 steps): 17 s on 16 vCPUs (Intel Xeon).", "r²SCAN+rVV10 single point with band energies, 2 runs (18 atoms, 72 k-points, spin-polarised): 29 s (bands at 43 k-points) and 47 s (bands at 20 k-points) on 16 vCPUs (Intel Xeon).", "Together these used 50 vCPU-minutes."]}}